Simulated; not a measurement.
{"formula": "Ba2BiCu2S5", "space_group": "C2/m", "property": "surface energy and work function", "of": {"face": "(3 1 -1)", "termination": "Cu, with Ba at 0.61 Å beneath it as cut"}, "method": {"name": "r²SCAN on a slab", "program": "dft", "known_error": "In our r²SCAN tests, work functions were 0.2 eV too low on average and up to 0.7 (37 faces of 16 crystals), and five elements' mean surface energies within 21% of measurement; compounds' are untested."}, "notes": ["The surface stress is rough: in our test on one face of a metal, it went from 0.8 to 1.9 N/m with the mesh and the thickness.", "The cut breaks 7.7 Ba–S (3.14 to 3.27 Å), 2.6 Bi–S (2.82 Å) and 2.6 Cu–S (2.31 Å) bonds per nm², for the two new faces together.", "The slab is bare and stoichiometric. A learned potential (PET-OMat) chose its cut and starting positions, from which r²SCAN relaxed it. A reconstruction may have been missed, and no other thickness was tried.", "The values leave out spin–orbit coupling."], "caution": "Some of these results are doubtful; see the notes after them.", "structure": {"cell": {"a": 13.602, "b": 4.081, "c": 9.437, "beta": 115.33}, "sites": [["Ba", "4i", 0.1786, 0, 0.7097], ["Bi", "2a", 0, 0, 0], ["Cu", "4i", 0.4374, 0, 0.6869], ["S", "2d", 0, 0.5, 0.5], ["S", "4i", 0.1448, 0, 0.3208], ["S", "4i", 0.3848, 0, 0.0711]], "relaxed_in": "r²SCAN", "starting_structure": "a guess, made by putting other elements into another crystal's structure, and relaxing or resizing it with learned potentials", "slab": {"atoms": 40, "thickness_A": 12.1, "surface_cell": {"a": 9.15, "b": 9.2, "gamma": 111.8}}}, "values": {"surface_energy_J_per_m2": 0.34, "work_function_eV": 4.19, "tensile_surface_stress_averaged_over_directions_N_per_m": 0.5, "outer_atoms_move_out_from_slab_middle_A": {"Cu": -0.61}}, "ground_state": {"method": "r²SCAN", "program": "dft", "energy_above_hull_meV_per_atom": 5, "magnetic_order": "none"}, "notes_on_the_results": {"notes": ["The atoms of so soft a crystal can stay where the learned potential left them, with forces under the limit, so the outer atoms' moves are unsure."]}, "run_times": {"this_property": ["The learned potential PET-OMat, first guess at the structure, which DFT may not use (10 atoms): 10 s on 4 vCPUs (Intel Xeon).", "The learned potential PET-OMat, screening and relaxations of candidate slabs, 3 runs (at most 112 atoms): from 40 s (1 face) to 3.3 min (15 faces) on 16 vCPUs, summing to 5.0 min.", "r²SCAN relaxation in a fixed cell, 4 runs (cell with vacuum): from 39 s (20 atoms, 81 k-points, 6 steps) to 2.1 min (60 atoms, 12 k-points, 5 steps) on 16 vCPUs, summing to 4.8 min.", "r²SCAN single point, 8 runs: from 33 s (20 atoms, 112 k-points, cell with vacuum) to 85 s (60 atoms, 30 k-points, cell with vacuum) on 16 vCPUs, summing to 7.5 min.", "Together these used 4.6 vCPU-hours.", "These runs were for 4 cuts of its faces together."]}}